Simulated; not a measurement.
{"formula": "RaPuCl6", "space_group": "R-3", "property": "relaxed structure and formation energy", "method": {"name": "r²SCAN+rVV10", "program": "dft", "known_error": "On compounds of Pa to Cm in our tests, with or without rVV10, it missed over 50 measured formation enthalpies by 0.07 to 0.08 eV per atom and 147 volumes by 2.2% on average."}, "notes": ["DFT took every step of the relaxation. No distortion of lower symmetry was looked for, except any that an order of spins or orbitals brings, so the crystal may be unstable against one.", "The values with spin–orbit coupling rest on a further run, with no atom moved and the spins started along c. All the others leave it out. With Pa to Cm we haven't tested the coupling's effect on the formation energy against measurement, and it can differ much between functionals and between programs.", "The hull is built from a list of measured and predicted phases of these elements, in the same method. Most of those were relaxed by a learned potential and then loosely by DFT, which in a few left the potential's cell as it was.", "In our tests the cohesive energies of Th to Cm missed by up to 1 eV per atom.", "The density takes Pu's mass number as 244.", "The formation energy is relative to bcc Ra, distorted δ-Pu (not its usual form, antiferromagnetic in r²SCAN+rVV10, unlike the real metal) and Cl₂ molecules.", "Our list of phases has no other structure of this formula, so none was compared.", "Nearly all the compounds of Ra from which the hull is built are copies of like elements' compounds, so a missing competing phase is likelier than usual.", "A partly filled 5f shell has several states in r²SCAN, and a calculation can end in one that is up to 0.1 eV per atom above the lowest, with another gap and another ranking of the magnetic orders.", "The moments on plutonium are the spins alone, without the orbital moment, which opposes the spin and is usually as large or larger. The real moments on plutonium, and their order, may be quite different, or they may vanish.", "Radium and plutonium have no stable isotopes, so this crystal is radioactive.", "r²SCAN+rVV10 can choose the wrong magnetic order, or give one to a crystal that really has none."], "caution": "Some of these results are doubtful; see the notes after them.", "structure": {"cell": {"a": 6.761, "c": 19.692}, "sites": [["Ra", "3a", 0, 0, 0], ["Pu", "3b", 0, 0, 0.5], ["Cl", "18f", 0.0612, 0.3348, 0.4214]], "relaxed_in": "r²SCAN+rVV10", "before_relaxation": {"source": "a guess, made by putting other elements into another crystal's structure, with its cell estimated from like compounds, by learned potentials and a fit to DFT's volumes", "space_group": "R-3", "cell": {"a": 7.092, "c": 18.389}, "sites": [["Ra", "3a", 0, 0, 0], ["Pu", "3b", 0, 0, 0.5], ["Cl", "18f", 0.0163, 0.3104, 0.4234]]}}, "values": {"formation_energy_eV_per_atom": -2.407, "energy_above_hull_meV_per_atom": 52, "cohesive_energy_eV_per_atom": 4.06, "band_gap_eV": 1.2, "gap_is_direct": false, "least_direct_gap_eV": 1.28, "density_g_per_cm3": 4.36, "volume_Å3_per_atom": 32.48, "magnetic_order": "ferromagnetic", "kind_of_order_is_decided_in_this_method": false, "net_moment_μB_per_formula_unit": 4.0, "formation_energy_with_spin_orbit_eV_per_atom": -2.424, "band_gap_with_spin_orbit_eV": 1.29, "dimensions_of_bonding": 3, "is_polar": false, "nearest_neighbours_Å": {"Pu–Cl": 2.6, "Ra–Cl": 3.18}, "neighbours": {"Ra": "6 Cl at 3.18 Å [RaCl₆ octahedron, angles 87 to 93°]", "Pu": "6 Cl at 2.60 Å [PuCl₆ octahedron]", "Cl": "1 Pu at 2.60 Å and 1 Ra at 3.18 Å"}, "lowest_mixture_of_other_formulas": [{"formula": "PuCl4", "space_group": "C2/c", "share_of_atoms": 0.625, "formation_energy_eV_per_atom": -2.151, "structure_is_by_analogy": true}, {"formula": "RaCl2", "space_group": "Pnma", "share_of_atoms": 0.375, "formation_energy_eV_per_atom": -2.971, "structure_is_by_analogy": true}], "energy_above_that_mixture_meV_per_atom": 52}, "notes_on_the_results": {"notes": ["The lowest orders that were compared lie within 1 meV per magnetic atom of each other, so in this method the crystal would order only below about 10 K, if at all, unless other pairs of spins couple more strongly.", "Through its 6 Cl, Ra shares corners with 6 Pu. Through its 6 Cl, Pu shares corners with 6 Ra.", "The magnetic order is undecided, since the lowest states are too close to rank with confidence.", "The gap depends on the order: in r²SCAN+rVV10 and on the same k-points, another state, with opposed spins and no net moment, has a gap that is 0.08 eV wider.", "The band gap is indirect, from Γ to the zone-boundary point k = (0, 0, 1.5). Both edges of the gap belong to the majority spin. The least direct gap within one spin lies at Γ. r²SCAN puts the filled 5f levels of plutonium too high and the empty ones too low, so the real gap may be much wider than r²SCAN's, as it was by 1.5 to 2 eV in our tests of three dioxides. Here k is in the reciprocal axes of the conventional cell."]}, "run_times": {"relaxation_and_ground_state": ["r²SCAN+rVV10 single point, 4 runs (spin-polarised): from 23 s (8 atoms, 32 k-points, light settings) to 2.0 min (8 atoms, 50 k-points) on 4 vCPUs, summing to 4.3 min.", "r²SCAN+rVV10 single point, 4 runs (spin-polarised): from 25 s (16 atoms, 16 k-points, light settings) to 1.9 min (16 atoms, 98 k-points) on 16 vCPUs (Intel Xeon), summing to 3.5 min.", "r²SCAN+rVV10 relaxation, 3 runs (spin-polarised): from 2.4 min (8 atoms, 50 k-points, 9 steps) to 7.6 min (16 atoms, 98 k-points, 7 steps) on 16 vCPUs (Intel Xeon), summing to 13 min.", "r²SCAN+rVV10 single point with band energies, 2 runs (8 atoms, 196 k-points, spin-polarised): 43 s (bands at 40 k-points) and 54 s (bands at 7 k-points) on 16 vCPUs (Intel Xeon).", "r²SCAN+rVV10 single point with band energies (8 atoms, 25 k-points, bands at 11 k-points, spin-polarised): 83 s on 4 vCPUs (Intel Xeon).", "r²SCAN+rVV10+SOC single point with band energies (8 atoms, 25 k-points, bands at 11 k-points): 54 s on 16 vCPUs (Intel Xeon).", "Together these used 5.4 vCPU-hours."]}}